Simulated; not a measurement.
{"formula": "Cu4O(AsO4)2", "space_group": "P-1", "property": "electric field gradients and quadrupole couplings", "method": {"name": "r²SCAN+U (U = 3 eV on Cu)", "program": "dft", "known_error": "In our tests on 74 crystals, none a known magnet or with a U, 83 quadrupole couplings lay typically 10% from the measured ones, but small ones can be far off, and in four salts with nearly degenerate d orbitals Fe's Mössbauer splittings were mostly 1.6 to 3 times too large."}, "notes": ["The gradients are for atoms at rest. Vzz is the tensor's principal value of largest size. A coupling is the size of eQVzz/h, for the isotope's tabulated quadrupole moment Q (Stone, IAEA, INDC(NDS)-0833, 2021). A site's number counts its element's sites in the structure's order.", "The gradients are those of the magnetic state, whose order, uneven filling of the orbitals or slight distortion can give a site a gradient or an asymmetry that the structure's symmetry forbids. Where it makes a site's atoms differ, the largest is given. An NQR line leaves out the hyperfine field of that order, which would split it.", "The remaining notes are on the crystal's structure and ground state.", "In our tests on ten oxides and oxychlorides of divalent Cu, the gap in r²SCAN with a U missed measured ones by 0.4 eV on average, and was from 1.0 too narrow to 0.4 too wide.", "r²SCAN+U can choose the wrong magnetic order, or give one to a crystal that really has none."], "caution": "Some of these results are doubtful; see the notes after them.", "values": {"sites": {"Cu1": {"Vzz_1e21_V_per_m2": 17.0, "asymmetry": 0.78, "Vzz_axis": "towards a neighbouring O", "isotope": "63Cu", "quadrupole_coupling_size_MHz": 90.6, "highest_NQR_line_MHz": 49.7}, "Cu2": {"Vzz_1e21_V_per_m2": -18.8, "asymmetry": 0.27, "Vzz_axis": "at 81° to its shortest bond (to O)", "isotope": "63Cu", "quadrupole_coupling_size_MHz": 100, "highest_NQR_line_MHz": 50.8}, "Cu3": {"Vzz_1e21_V_per_m2": -11.4, "asymmetry": 0.24, "Vzz_axis": "at 80° to its shortest bond (to O)", "isotope": "63Cu", "quadrupole_coupling_size_MHz": 60.5, "highest_NQR_line_MHz": 30.6}, "Cu4": {"Vzz_1e21_V_per_m2": 19.0, "asymmetry": 0.38, "Vzz_axis": "towards a neighbouring O", "isotope": "63Cu", "quadrupole_coupling_size_MHz": 101, "highest_NQR_line_MHz": 51.7}, "As1": {"Vzz_1e21_V_per_m2": -3.2, "asymmetry": 0.24, "isotope": "75As", "quadrupole_coupling_size_MHz": 24.1, "highest_NQR_line_MHz": 12.2}, "As2": {"Vzz_1e21_V_per_m2": 6.01, "asymmetry": 0.61, "isotope": "75As", "quadrupole_coupling_size_MHz": 45.2, "highest_NQR_line_MHz": 24.0}, "O1": {"Vzz_1e21_V_per_m2": 13.0, "asymmetry": 0.53, "isotope": "17O", "quadrupole_coupling_size_MHz": 8.03, "highest_NQR_line_MHz": 2.3}, "O2": {"Vzz_1e21_V_per_m2": 13.0, "asymmetry": 0.61, "isotope": "17O", "quadrupole_coupling_size_MHz": 8.06, "highest_NQR_line_MHz": 2.27}, "O3": {"Vzz_1e21_V_per_m2": 13.8, "asymmetry": 0.46, "isotope": "17O", "quadrupole_coupling_size_MHz": 8.55, "highest_NQR_line_MHz": 2.47}, "O4": {"Vzz_1e21_V_per_m2": 3.0, "asymmetry": 0.47, "isotope": "17O", "quadrupole_coupling_size_MHz": 1.86, "highest_NQR_line_MHz": 0.536}, "O5": {"Vzz_1e21_V_per_m2": 13.8, "asymmetry": 0.37, "isotope": "17O", "quadrupole_coupling_size_MHz": 8.53, "highest_NQR_line_MHz": 2.49}, "O6": {"Vzz_1e21_V_per_m2": 13.4, "asymmetry": 0.55, "isotope": "17O", "quadrupole_coupling_size_MHz": 8.29, "highest_NQR_line_MHz": 2.36}, "O7": {"Vzz_1e21_V_per_m2": 12.3, "asymmetry": 0.23, "isotope": "17O", "quadrupole_coupling_size_MHz": 7.61, "highest_NQR_line_MHz": 2.26}, "O8": {"Vzz_1e21_V_per_m2": 10.5, "asymmetry": 0.96, "isotope": "17O", "quadrupole_coupling_size_MHz": 6.52, "highest_NQR_line_MHz": 1.74}, "O9": {"Vzz_1e21_V_per_m2": 13.4, "asymmetry": 0.49, "isotope": "17O", "quadrupole_coupling_size_MHz": 8.28, "highest_NQR_line_MHz": 2.38}}}, "structure": {"cell": {"a": 6.397, "b": 7.685, "c": 8.272, "alpha": 98.87, "beta": 112.4, "gamma": 98.2}, "sites": [["Cu", "2i", 0.0866, 0.3644, 0.2339], ["Cu", "2i", 0.1425, 0.878, 0.5843], ["Cu", "2i", 0.349, 0.8369, 0.0529], ["Cu", "2i", 0.3904, 0.6176, 0.7617], ["As", "2i", 0.1259, 0.2348, 0.8497], ["As", "2i", 0.5012, 0.7128, 0.4149], ["O", "2i", 0.0075, 0.9288, 0.3441], ["O", "2i", 0.0342, 0.7703, 0.0283], ["O", "2i", 0.1621, 0.4414, 0.8094], ["O", "2i", 0.2013, 0.7791, 0.7926], ["O", "2i", 0.2279, 0.3062, 0.4688], ["O", "2i", 0.3412, 0.7192, 0.5372], ["O", "2i", 0.3743, 0.1856, 0.9874], ["O", "2i", 0.3736, 0.5133, 0.2501], ["O", "2i", 0.498, 0.1152, 0.6884]], "relaxed_in": "r²SCAN+U (U = 3 eV on Cu)", "starting_structure": "a measured one from the Crystallography Open Database"}, "ground_state": {"method": "r²SCAN+U", "program": "dft", "energy_above_hull_meV_per_atom": 10, "magnetic_order": "antiferromagnetic"}, "notes_on_the_results": {"notes": ["By Löwdin's projections, Cu1's d orbitals hold 9.26 electrons, and dxy + dx²−y² − (dxz + dyz)/2 − dz² is +0.59, with z along the axis of Vzz; Cu2's d orbitals hold 9.23 electrons, and dxy + dx²−y² − (dxz + dyz)/2 − dz² is −0.69, with z along the axis of Vzz; Cu4's d orbitals hold 9.26 electrons, and dxy + dx²−y² − (dxz + dyz)/2 − dz² is +0.66, with z along the axis of Vzz. These counts move charge from anions to cations, so they compare only between sites with like neighbours, and to about 0.03 electron. A positive imbalance makes Vzz more positive, but uneven p orbitals, which aren't counted, often outweigh it.", "Where the asymmetry is near 1, Vzz's sign and axis say little.", "The remaining notes are on the crystal's structure and ground state.", "The electrons with a U may settle in several states, and this is the lowest that a search found in this cell."]}, "run_times": {"this_property": ["r²SCAN+U single point with electric field gradients (60 atoms, 64 k-points, spin-polarised): 3.1 min on 16 vCPUs (AMD EPYC).", "r²SCAN+U single point (60 atoms, 64 k-points, spin-polarised): 4.2 min on 16 vCPUs (AMD EPYC).", "Together these used 2.0 vCPU-hours."]}}